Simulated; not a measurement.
{"material": "YPt₂ on F-terminated diamond(111)", "family": "contacts to diamond", "design": {"semiconductor": "diamond", "face": "(111)", "contact": "YPt2", "termination": "F"}, "name": "YPt₂ on F-terminated diamond(111)", "semiconductor": "diamond", "semiconductor_face": "(111)", "contact": "YPt2", "contact_structure": "relaxed from COD 2310882", "contact_space_group": "Fd-3m", "spin": "none, so any magnetic order is left out", "terminating_element": "F", "segregated_element": null, "method": "Periodic cells of alternating semiconductor and contact, each with two interfaces and its own orientation of the contact, which takes the strain. The learned potential PET-MAD chose each cell's endings and arrangement. Our DFT code then relaxed all but the semiconductor's middle in r²SCAN (PAW, 480 eV). A barrier joins r²SCAN's Fermi level to the bulk's HSE06 band edges through the electrostatic potential in that middle, with spin–orbit coupling in the valence edge. It and the interface energy are means of the cell's two interfaces. The interface energy is against the bulk semiconductor and the strained contact, whose strain energy is the learned potential's, at the chemical potentials given, which are in the middle of any range that is left free, and against the pure element for any added atoms. That with no reservoir has each cell at the potentials that favour it least, of those that the two crystals allow. A relaxation has settled once its forces are under 0.12 eV/Å and the next step promises under 0.03 eV, or once they are under 0.35 eV/Å and two steps have gained under 0.03 eV.", "check_against_measurements": {"summary": "This method failed its comparison with measurements on such contacts. Against published hole barriers of 38 contacts on bare or terminated diamond, it was 0.62 eV off (root mean square), and 0.31 eV too high on average. The difference between two contacts or terminations was 0.66 eV off, which ties with the 0.67 eV of predicting none. Compounds and interface energies are unchecked. That comparison came before terminated faces were made to keep their order, and a rerun of most of those cases was no better. The calculated gap is 5.30 eV, against a measured 5.47 (as quoted by Baumann and Nemanich, Journal of Applied Physics 83, 2072, 1998). So these values are this method's, and aren't known to be a real contact's.", "properties": {}}, "notes": ["the interface energy includes the added atoms' binding, against their own gas or crystal, so it can be negative", "every interface is clean and at 0 K; the search lets the outer 3 to 4 Å of each crystal mix, which for a reactive metal can take up most or all of the contact, as that may be only 11 Å thick", "the search is short and can miss the lowest arrangement, and the barriers have no image lowering or band bending", "the k-mesh is shifted to leave out the zone's centre, so states at a band's very edge aren't sampled; a negative barrier means that the Fermi level lies in the band, and its size is rough", "VASP supplied the band edges' small steps from the k-mesh to the true extrema, and the spin–orbit shift", "each face has one terminating atom for each of its outer atoms, and the search favoured arrangements that keep that layer on it under the contact"], "caution": "Some of these results are doubtful; see the notes after them.", "electron_barrier_eV": 0.28, "hole_barrier_eV": 5.01, "hse06_band_gap_eV": 5.3, "interface_energy_J_per_m2": -4.39, "interface_energy_with_no_reservoir_J_per_m2": -4.22, "values_are": "means over the cells", "cells_without_a_result": 0, "barrier_standard_error_eV": 0.16, "barrier_standard_error_is": "from the 0.23 eV by which such a contact's cells usually scatter", "chemical_potentials_against_the_elements_eV": {"C": 0.0, "Y": -1.78, "Pt": -0.89}, "cells": [{"contact_face": "(311)", "contact_strains_percent": [-2.7, -6.9], "area_angstrom2": 43.9, "formula": "C160F16Pt23Y12", "electron_barrier_eV": 0.28, "hole_barrier_eV": 5.01, "interface_energy_J_per_m2": -4.39, "rough_electron_barriers_at_the_semiconductors_upper_and_lower_faces_from_the_field_in_its_middle_eV": [0.37, 0.19], "k_mesh": [6, 4, 1], "largest_force_eV_per_angstrom": 0.255, "relaxation_settled": true, "thickest_mixed_layer_angstrom": 0.0, "contact_atoms": 35, "contact_atoms_over_3.6_angstrom_from_the_semiconductors": 35, "structure_from_the_learned_potential": {"lattice_angstrom": [[-5.035, 0.0, 0.0], [2.518, -8.722, 0.0], [-0.011, -2.366, 39.929]], "species": ["Pt", "Pt", "Y", "Y", "Pt", "Pt", "Pt", "Pt", "Pt", "Y", "Y", "F", "F", "F", "F", "F", "F", "F", "F", "C", "C", "C", "C", "C", "C", "C", "C", "C", "C", "C", "C", "C", "C", "C", "C", "C", "C", "C", "C", "C", "C", "C", "C", "C", "C", "C", "C", "C", "C", "C", "C", "C", "C", "C", "C", "C", "C", "C", "C", "C", "C", "C", "C", "C", "C", "C", "C", "C", "C", "C", "C", "C", "C", "C", "C", "C", "C", "C", "C", "C", "C", "C", "C", "C", "C", "C", "C", "C", "C", "C", "C", "C", "C", "C", "C", "C", "C", "C", "C", "C", "C", "C", "C", "C", "C", "C", "C", "C", "C", "C", "C", "C", "C", "C", "C", "C", "C", "C", "C", "C", "C", "C", "C", "C", "C", "C", "C", "C", "C", "C", "C", "C", "C", "C", "C", "C", "C", "C", "C", "C", "C", "C", "C", "C", "C", "C", "C", "C", "C", "C", "C", "C", "C", "C", "C", "C", "C", "C", "C", "C", "C", "C", "C", "C", "C", "C", "C", "C", "C", "C", "C", "C", "C", "C", "C", "C", "C", "C", "C", "F", "F", "F", "F", "F", "F", "F", "F", "Y", "Y", "Pt", "Pt", "Pt", "Pt", "Pt", "Y", "Y", "Pt", "Pt", "Pt", "Y", "Pt", "Pt", "Pt", "Y", "Pt", "Y", "Pt", "Pt", "Pt", "Y", "Pt"], "cartesian_positions_angstrom": [[-2.934, -5.887, -15.518], [-2.013, -1.82, -15.38], [0.41, -3.48, -15.348], [-2.217, -8.671, -14.772], [-0.328, -6.41, -14.034], [-1.887, -4.114, -13.77], [-3.522, -2.097, -13.089], [-0.952, -1.638, -12.883], [-2.843, -6.586, -12.884], [-0.025, -8.306, -11.892], [0.28, -4.438, -11.897], [-1.242, -3.636, -9.872], [-0.002, -5.836, -9.866], [1.285, -7.974, -9.856], [-3.752, -3.632, -9.859], [-1.27, -7.987, -9.849], [-2.505, -5.808, -9.854], [-2.508, -1.432, -9.858], [0.009, -1.442, -9.838], [-1.247, -3.638, -8.455], [-2.516, -5.815, -8.453], [-2.514, -1.448, -8.448], [0.004, -1.447, -8.451], [1.264, -7.995, -8.435], [0.0, -5.814, -8.434], [-3.775, -3.636, -8.439], [-1.255, -7.994, -8.43], [-2.512, -2.91, -7.971], [-1.258, -5.089, -7.965], [1.262, -5.09, -7.969], [-1.253, -0.726, -7.958], [0.006, -7.27, -7.967], [0.003, -2.9, -7.973], [-2.512, -7.27, -7.96], [-3.776, -0.724, -7.958], [-2.515, -2.908, -6.413], [-1.256, -0.727, -6.411], [-1.256, -5.082, -6.412], [0.003, -7.267, -6.412], [0.003, -2.908, -6.418], [1.262, -5.086, -6.415], [-2.513, -7.272, -6.411], [-3.771, -0.729, -6.412], [-2.515, -4.361, -5.905], [0.006, -4.362, -5.905], [-1.255, -6.537, -5.902], [-1.256, -2.183, -5.904], [2.525, -8.726, -5.901], [-3.774, -2.18, -5.905], [-2.516, -0.001, -5.901], [1.264, -6.54, -5.904], [-2.513, -4.362, -4.36], [-5.033, 0.0, -4.358], [-1.261, -2.179, -4.363], [0.003, -4.362, -4.364], [-1.259, -6.543, -4.358], [1.263, -6.54, -4.361], [-3.774, -2.18, -4.361], [0.0, -8.721, -4.36], [-0.001, -1.456, -3.852], [1.26, -7.994, -3.851], [0.003, -5.816, -3.853], [-2.514, -1.452, -3.85], [-1.256, -7.996, -3.85], [-2.514, -5.814, -3.846], [-3.775, -3.634, -3.851], [-1.253, -3.629, -3.853], [0.0, -1.454, -2.313], [1.259, -7.995, -2.313], [0.0, -5.814, -2.313], [-2.518, -1.454, -2.313], [-1.259, -7.995, -2.313], [-2.518, -5.814, -2.313], [-3.777, -3.634, -2.313], [-1.259, -3.634, -2.313], [-3.777, -0.727, -1.799], [-2.518, -7.268, -1.799], [1.259, -5.088, -1.799], [-1.259, -0.727, -1.799], [0.0, -7.268, -1.799], [-1.259, -5.088, -1.799], [-2.518, -2.907, -1.799], [0.0, -2.907, -1.799], [-3.777, -0.727, -0.257], [-2.518, -7.268, -0.257], [1.259, -5.088, -0.257], [-1.259, -0.727, -0.257], [0.0, -7.268, -0.257], [-1.259, -5.088, -0.257], [-2.518, -2.907, -0.257], [0.0, -2.907, -0.257], [-2.518, 0.0, 0.257], [-1.259, -6.541, 0.257], [-2.518, -4.361, 0.257], [0.0, 0.0, 0.257], [1.259, -6.541, 0.257], [0.0, -4.361, 0.257], [-1.259, -2.18, 0.257], [-3.777, -2.18, 0.257], [-2.518, 0.0, 1.799], [-1.259, -6.541, 1.799], [-2.518, -4.361, 1.799], [0.0, 0.0, 1.799], [1.259, -6.541, 1.799], [0.0, -4.361, 1.799], [-1.259, -2.18, 1.799], [-3.777, -2.18, 1.799], [1.259, -7.995, 2.313], [0.0, -5.814, 2.313], [-1.259, -3.634, 2.313], [-1.259, -7.995, 2.313], [-2.518, -5.814, 2.313], [-3.777, -3.634, 2.313], [0.0, -1.454, 2.313], [-2.518, -1.454, 2.313], [1.259, -7.99, 3.852], [-0.001, -5.814, 3.852], [-1.259, -3.633, 3.852], [-1.26, -7.993, 3.853], [-2.516, -5.812, 3.849], [-3.777, -3.633, 3.852], [0.0, -1.452, 3.85], [-2.517, -1.451, 3.848], [-1.259, -5.087, 4.366], [-1.258, -0.724, 4.36], [1.26, -5.088, 4.363], [-2.518, -2.904, 4.364], [-2.518, -7.264, 4.364], [-3.776, -0.727, 4.36], [-0.001, -7.268, 4.365], [0.0, -2.905, 4.363], [-1.259, -5.086, 5.907], [-1.26, -0.727, 5.901], [-2.52, -7.264, 5.906], [-2.517, -2.906, 5.905], [1.259, -5.088, 5.907], [0.002, -7.266, 5.907], [0.001, -2.908, 5.904], [-3.777, -0.726, 5.9], [-2.518, -4.359, 6.415], [0.001, -4.36, 6.413], [0.0, 0.002, 6.408], [-1.256, -2.181, 6.416], [1.259, -6.54, 6.42], [-1.258, -6.541, 6.415], [-2.519, 0.001, 6.412], [-3.777, -2.179, 6.413], [-0.003, 0.006, 7.95], [-2.519, 0.005, 7.952], [-1.263, -2.18, 7.957], [-1.262, -6.541, 7.958], [-2.516, -4.361, 7.96], [1.259, -6.534, 7.962], [-3.777, -2.178, 7.956], [-0.0, -4.358, 7.954], [-2.519, -1.448, 8.466], [1.256, -7.99, 8.462], [-3.777, -3.632, 8.467], [-0.004, -1.452, 8.462], [-2.515, -5.813, 8.472], [-1.258, -3.633, 8.469], [-1.26, -7.995, 8.464], [-0.003, -5.812, 8.468], [1.256, -7.986, 10.014], [-2.523, -1.449, 10.017], [-1.26, -7.989, 10.014], [-3.775, -3.629, 10.023], [-0.003, -1.446, 10.017], [-2.516, -5.813, 10.03], [-1.261, -3.626, 10.022], [-0.001, -5.812, 10.021], [-3.781, -0.719, 10.49], [-1.264, -0.719, 10.483], [-0.001, -2.901, 10.486], [1.258, -5.085, 10.493], [-2.518, -7.27, 10.504], [-2.52, -2.902, 10.509], [-0.001, -7.263, 10.504], [-1.254, -5.08, 10.503], [-2.522, -2.909, 11.907], [0.001, -7.266, 11.891], [-3.77, -0.727, 11.908], [-1.292, -0.731, 11.902], [-0.001, -2.878, 11.915], [-2.52, -7.28, 11.905], [1.277, -5.096, 11.916], [-1.258, -5.082, 11.921], [0.259, -4.27, 13.951], [-0.049, -0.396, 13.953], [-2.869, -2.121, 14.939], [-0.971, -7.063, 14.931], [1.495, -6.6, 15.149], [-1.898, -4.589, 15.821], [-0.35, -2.292, 16.1], [-2.24, -0.032, 16.825], [0.397, -5.223, 17.401], [-2.026, -6.879, 17.438], [-2.945, -2.816, 17.577], [-4.702, -0.793, 18.377], [-2.168, -4.782, 19.555], [-1.142, -7.617, 20.014], [0.4, -3.122, 19.74], [1.366, -7.475, 19.464], [-2.124, -1.474, 19.948], [0.327, -5.534, 20.995], [-4.642, -0.873, 22.031], [-3.669, -3.591, 22.524], [0.399, -7.945, 22.25], [-1.143, -3.451, 21.972], [-2.171, -6.287, 22.427], [-2.18, -1.553, 23.605]]}, "structure_relaxed_in_r2scan": {"lattice_angstrom": [[-5.035, 0.0, 0.0], [2.518, -8.722, 0.0], [-0.008, -2.172, 40.813]], "species": ["Pt", "Pt", "Y", "Y", "Pt", "Pt", "Pt", "Pt", "Pt", "Y", "Y", "F", "F", "F", "F", "F", "F", "F", "F", "C", "C", "C", "C", "C", "C", "C", "C", "C", "C", "C", "C", "C", "C", "C", "C", "C", "C", "C", "C", "C", "C", "C", "C", "C", "C", "C", "C", "C", "C", "C", "C", "C", "C", "C", "C", "C", "C", "C", "C", "C", "C", "C", "C", "C", "C", "C", "C", "C", "C", "C", "C", "C", "C", "C", "C", "C", "C", "C", "C", "C", "C", "C", "C", "C", "C", "C", "C", "C", "C", "C", "C", "C", "C", "C", "C", "C", "C", "C", "C", "C", "C", "C", "C", "C", "C", "C", "C", "C", "C", "C", "C", "C", "C", "C", "C", "C", "C", "C", "C", "C", "C", "C", "C", "C", "C", "C", "C", "C", "C", "C", "C", "C", "C", "C", "C", "C", "C", "C", "C", "C", "C", "C", "C", "C", "C", "C", "C", "C", "C", "C", "C", "C", "C", "C", "C", "C", "C", "C", "C", "C", "C", "C", "C", "C", "C", "C", "C", "C", "C", "C", "C", "C", "C", "C", "C", "C", "C", "C", "C", "F", "F", "F", "F", "F", "F", "F", "F", "Y", "Y", "Pt", "Pt", "Pt", "Pt", "Pt", "Y", "Y", "Pt", "Pt", "Pt", "Y", "Pt", "Pt", "Pt", "Y", "Pt", "Y", "Pt", "Pt", "Pt", "Y", "Pt"], "cartesian_positions_angstrom": [[-2.993, -5.988, -16.033], [-2.054, -1.903, -15.817], [0.403, -3.533, -15.854], [-2.356, -8.767, -15.211], [-0.458, -6.496, -14.777], [-1.939, -4.202, -14.3], [-3.587, -2.168, -13.535], [-1.026, -1.814, -13.266], [-2.775, -6.587, -13.216], [0.017, -8.249, -12.653], [0.312, -4.653, -12.572], [-1.264, -3.64, -9.847], [-0.002, -5.818, -9.85], [1.259, -7.995, -9.841], [-3.778, -3.635, -9.851], [-1.263, -7.998, -9.844], [-2.522, -5.816, -9.839], [-2.527, -1.46, -9.841], [0.005, -1.456, -9.835], [-1.26, -3.638, -8.474], [-2.521, -5.818, -8.47], [-2.521, -1.457, -8.472], [-0.002, -1.455, -8.472], [1.256, -8.001, -8.467], [-0.004, -5.816, -8.466], [-3.781, -3.637, -8.472], [-1.26, -7.998, -8.468], [-2.52, -2.912, -7.976], [-1.263, -5.09, -7.972], [1.257, -5.09, -7.974], [-1.262, -0.731, -7.969], [-0.002, -7.271, -7.974], [-0.004, -2.91, -7.974], [-2.52, -7.272, -7.972], [-3.778, -0.729, -7.972], [-2.521, -2.911, -6.424], [-1.262, -0.73, -6.422], [-1.261, -5.089, -6.423], [-0.001, -7.271, -6.423], [-0.002, -2.91, -6.424], [1.257, -5.09, -6.424], [-2.519, -7.272, -6.423], [-3.778, -0.729, -6.424], [-2.52, -4.363, -5.911], [-0.001, -4.363, -5.91], [-1.26, -6.543, -5.91], [-1.262, -2.184, -5.911], [2.516, -8.725, -5.91], [-3.778, -2.183, -5.911], [-2.52, -0.003, -5.909], [1.258, -6.543, -5.91], [-2.518, -4.362, -4.369], [-5.037, -0.002, -4.368], [-1.261, -2.182, -4.368], [-0.0, -4.362, -4.368], [-1.26, -6.543, -4.367], [1.259, -6.542, -4.368], [-3.777, -2.181, -4.368], [-0.001, -8.722, -4.367], [-0.001, -1.455, -3.855], [1.259, -7.996, -3.854], [-0.0, -5.816, -3.856], [-2.519, -1.454, -3.854], [-1.26, -7.996, -3.854], [-2.518, -5.815, -3.854], [-3.777, -3.635, -3.855], [-1.259, -3.635, -3.855], [0.0, -1.454, -2.313], [1.259, -7.995, -2.313], [0.0, -5.814, -2.313], [-2.518, -1.454, -2.313], [-1.259, -7.995, -2.313], [-2.518, -5.814, -2.313], [-3.777, -3.634, -2.313], [-1.259, -3.634, -2.313], [-3.777, -0.727, -1.799], [-2.518, -7.268, -1.799], [1.259, -5.088, -1.799], [-1.259, -0.727, -1.799], [0.0, -7.268, -1.799], [-1.259, -5.088, -1.799], [-2.518, -2.907, -1.799], [0.0, -2.907, -1.799], [-3.777, -0.727, -0.257], [-2.518, -7.268, -0.257], [1.259, -5.088, -0.257], [-1.259, -0.727, -0.257], [0.0, -7.268, -0.257], [-1.259, -5.088, -0.257], [-2.518, -2.907, -0.257], [0.0, -2.907, -0.257], [-2.518, 0.0, 0.257], [-1.259, -6.541, 0.257], [-2.518, -4.361, 0.257], [0.0, 0.0, 0.257], [1.259, -6.541, 0.257], [0.0, -4.361, 0.257], [-1.259, -2.18, 0.257], [-3.777, -2.18, 0.257], [-2.518, 0.0, 1.799], [-1.259, -6.541, 1.799], [-2.518, -4.361, 1.799], [0.0, 0.0, 1.799], [1.259, -6.541, 1.799], [0.0, -4.361, 1.799], [-1.259, -2.18, 1.799], [-3.777, -2.18, 1.799], [1.259, -7.995, 2.313], [0.0, -5.814, 2.313], [-1.259, -3.634, 2.313], [-1.259, -7.995, 2.313], [-2.518, -5.814, 2.313], [-3.777, -3.634, 2.313], [0.0, -1.454, 2.313], [-2.518, -1.454, 2.313], [1.26, -7.993, 3.855], [0.0, -5.812, 3.854], [-1.258, -3.633, 3.855], [-1.258, -7.993, 3.855], [-2.516, -5.814, 3.854], [-3.776, -3.634, 3.855], [0.001, -1.452, 3.854], [-2.516, -1.453, 3.854], [-1.258, -5.086, 4.37], [-1.257, -0.726, 4.367], [1.261, -5.088, 4.368], [-2.517, -2.907, 4.369], [-2.517, -7.266, 4.369], [-3.775, -0.726, 4.367], [0.002, -7.265, 4.369], [0.002, -2.905, 4.368], [-1.256, -5.085, 5.912], [-1.257, -0.724, 5.909], [-2.516, -7.265, 5.911], [-2.514, -2.905, 5.911], [1.261, -5.086, 5.911], [0.003, -7.266, 5.911], [0.002, -2.905, 5.91], [-3.774, -0.725, 5.909], [-2.515, -4.359, 6.424], [0.004, -4.359, 6.423], [0.003, 0.002, 6.423], [-1.256, -2.177, 6.424], [1.262, -6.539, 6.425], [-1.256, -6.538, 6.424], [-2.515, 0.003, 6.423], [-3.773, -2.178, 6.424], [0.004, 0.003, 7.965], [-2.514, 0.004, 7.964], [-1.255, -2.177, 7.966], [-1.256, -6.538, 7.967], [-2.514, -4.358, 7.967], [1.263, -6.536, 7.968], [-3.772, -2.177, 7.966], [0.004, -4.358, 7.964], [-2.513, -1.449, 8.479], [1.264, -7.991, 8.478], [-3.773, -3.631, 8.477], [0.004, -1.45, 8.478], [-2.513, -5.81, 8.482], [-1.253, -3.631, 8.478], [-1.255, -7.992, 8.479], [0.004, -5.81, 8.48], [1.263, -7.99, 10.027], [-2.513, -1.45, 10.03], [-1.254, -7.991, 10.026], [-3.771, -3.628, 10.029], [0.005, -1.449, 10.03], [-2.513, -5.81, 10.034], [-1.254, -3.629, 10.028], [0.005, -5.808, 10.03], [-3.772, -0.721, 10.522], [-1.253, -0.721, 10.524], [0.005, -2.904, 10.522], [1.264, -5.082, 10.526], [-2.513, -7.266, 10.527], [-2.511, -2.903, 10.526], [0.004, -7.264, 10.527], [-1.253, -5.083, 10.528], [-2.509, -2.901, 11.898], [0.0, -7.263, 11.892], [-3.768, -0.724, 11.901], [-1.255, -0.726, 11.905], [0.001, -2.903, 11.908], [-2.507, -7.261, 11.895], [1.266, -5.085, 11.91], [-1.254, -5.087, 11.905], [0.334, -4.125, 14.504], [-0.03, -0.523, 14.564], [-2.762, -2.134, 15.155], [-1.021, -6.974, 15.205], [1.454, -6.614, 15.453], [-1.962, -4.564, 16.197], [-0.448, -2.295, 16.697], [-2.367, -0.005, 17.144], [0.381, -5.251, 17.784], [-2.068, -6.851, 17.741], [-3.006, -2.795, 17.949], [-4.721, -0.706, 18.757], [-2.197, -4.732, 19.913], [-1.242, -7.542, 20.431], [0.418, -3.022, 20.164], [1.268, -7.382, 19.732], [-2.085, -1.379, 20.279], [0.322, -5.467, 21.352], [-4.597, -0.84, 22.47], [-3.77, -3.573, 23.01], [0.43, -7.901, 22.564], [-1.242, -3.397, 22.302], [-2.174, -6.206, 22.829], [-2.206, -1.508, 23.97]]}}, {"contact_face": "(311)", "contact_strains_percent": [-2.7, -6.9], "area_angstrom2": 43.9, "formula": "C160F16Pt23Y12", "electron_barrier_eV": 0.28, "hole_barrier_eV": 5.01, "interface_energy_J_per_m2": -4.39, "rough_electron_barriers_at_the_semiconductors_upper_and_lower_faces_from_the_field_in_its_middle_eV": [0.38, 0.19], "k_mesh": [6, 4, 1], "largest_force_eV_per_angstrom": 0.186, "relaxation_settled": true, "thickest_mixed_layer_angstrom": 0.0, "contact_atoms": 35, "contact_atoms_over_3.6_angstrom_from_the_semiconductors": 35, "structure_from_the_learned_potential": {"lattice_angstrom": [[-5.035, 0.0, 0.0], [2.518, -8.722, 0.0], [-1.279, 3.876, 39.947]], "species": ["Pt", "Pt", "Y", "Y", "Pt", "Pt", "Pt", "Pt", "Pt", "Y", "Y", "F", "F", "F", "F", "F", "F", "F", "F", "C", "C", "C", "C", "C", "C", "C", "C", "C", "C", "C", "C", "C", "C", "C", "C", "C", "C", "C", "C", "C", "C", "C", "C", "C", "C", "C", "C", "C", "C", "C", "C", "C", "C", "C", "C", "C", "C", "C", "C", "C", "C", "C", "C", "C", "C", "C", "C", "C", "C", "C", "C", "C", "C", "C", "C", "C", "C", "C", "C", "C", "C", "C", "C", "C", "C", "C", "C", "C", "C", "C", "C", "C", "C", "C", "C", "C", "C", "C", "C", "C", "C", "C", "C", "C", "C", "C", "C", "C", "C", "C", "C", "C", "C", "C", "C", "C", "C", "C", "C", "C", "C", "C", "C", "C", "C", "C", "C", "C", "C", "C", "C", "C", "C", "C", "C", "C", "C", "C", "C", "C", "C", "C", "C", "C", "C", "C", "C", "C", "C", "C", "C", "C", "C", "C", "C", "C", "C", "C", "C", "C", "C", "C", "C", "C", "C", "C", "C", "C", "C", "C", "C", "C", "C", "C", "C", "C", "C", "C", "C", "F", "F", "F", "F", "F", "F", "F", "F", "Y", "Y", "Pt", "Pt", "Pt", "Pt", "Pt", "Y", "Y", "Pt", "Pt", "Pt", "Y", "Pt", "Pt", "Pt", "Y", "Pt", "Y", "Pt", "Pt", "Pt", "Y", "Pt"], "cartesian_positions_angstrom": [[-1.968, -6.822, -15.518], [-0.37, -2.169, -15.397], [-2.786, -0.516, -15.36], [-2.691, -4.05, -14.769], [0.442, -6.322, -14.028], [2.033, -8.602, -13.778], [-3.884, -1.898, -13.106], [-1.41, -2.347, -12.893], [-2.083, -6.114, -12.876], [-0.145, -8.332, -11.908], [0.128, -4.436, -11.878], [0.006, -5.834, -9.859], [-3.754, -3.622, -9.868], [0.004, -1.442, -9.852], [-1.253, -3.642, -9.866], [1.265, -7.978, -9.868], [-1.291, -7.978, -9.85], [-2.516, -5.812, -9.844], [-2.515, -1.445, -9.861], [-0.003, -1.452, -8.457], [-3.776, -3.631, -8.449], [-2.517, -5.807, -8.45], [-1.252, -3.633, -8.451], [1.257, -7.992, -8.446], [0.003, -5.812, -8.428], [-2.52, -1.447, -8.455], [-1.266, -7.999, -8.427], [0.0, -2.901, -7.97], [-1.26, -0.724, -7.967], [-0.003, -7.27, -7.97], [-3.779, -0.728, -7.963], [-2.514, -2.903, -7.977], [1.264, -5.083, -7.967], [-2.521, -7.262, -7.96], [-1.259, -5.085, -7.966], [0.0, -2.902, -6.418], [-1.258, -0.724, -6.419], [-3.778, -0.726, -6.414], [-2.516, -2.907, -6.42], [-0.002, -7.27, -6.412], [1.262, -5.087, -6.412], [-2.518, -7.268, -6.409], [-1.259, -5.083, -6.415], [-1.259, -2.176, -5.907], [-3.775, -2.178, -5.911], [1.258, -6.542, -5.904], [-0.0, -0.001, -5.903], [0.003, -8.724, -5.907], [-2.515, -4.364, -5.898], [-1.257, -6.537, -5.903], [0.003, -4.361, -5.903], [-1.256, -6.539, -4.363], [0.002, -4.361, -4.362], [0.0, 0.003, -4.362], [1.255, -6.54, -4.361], [-3.773, -2.182, -4.367], [-0.0, -8.722, -4.364], [-1.257, -2.183, -4.365], [-2.516, -4.36, -4.359], [0.002, -1.456, -3.853], [1.256, -7.997, -3.854], [-0.001, -5.808, -3.854], [-2.515, -1.455, -3.856], [-1.255, -7.994, -3.853], [-2.517, -5.816, -3.851], [-3.777, -3.635, -3.858], [-1.253, -3.636, -3.851], [0.0, -1.454, -2.313], [1.259, -7.995, -2.313], [0.0, -5.814, -2.313], [-2.518, -1.454, -2.313], [-1.259, -7.995, -2.313], [-2.518, -5.814, -2.313], [-3.777, -3.634, -2.313], [-1.259, -3.634, -2.313], [-3.777, -0.727, -1.799], [-2.518, -7.268, -1.799], [1.259, -5.088, -1.799], [-1.259, -0.727, -1.799], [0.0, -7.268, -1.799], [-1.259, -5.088, -1.799], [-2.518, -2.907, -1.799], [0.0, -2.907, -1.799], [-3.777, -0.727, -0.257], [-2.518, -7.268, -0.257], [1.259, -5.088, -0.257], [-1.259, -0.727, -0.257], [0.0, -7.268, -0.257], [-1.259, -5.088, -0.257], [-2.518, -2.907, -0.257], [0.0, -2.907, -0.257], [-2.518, 0.0, 0.257], [-1.259, -6.541, 0.257], [-2.518, -4.361, 0.257], [0.0, 0.0, 0.257], [1.259, -6.541, 0.257], [0.0, -4.361, 0.257], [-1.259, -2.18, 0.257], [-3.777, -2.18, 0.257], [-2.518, 0.0, 1.799], [-1.259, -6.541, 1.799], [-2.518, -4.361, 1.799], [0.0, 0.0, 1.799], [1.259, -6.541, 1.799], [0.0, -4.361, 1.799], [-1.259, -2.18, 1.799], [-3.777, -2.18, 1.799], [1.259, -7.995, 2.313], [0.0, -5.814, 2.313], [-1.259, -3.634, 2.313], [-1.259, -7.995, 2.313], [-2.518, -5.814, 2.313], [-3.777, -3.634, 2.313], [0.0, -1.454, 2.313], [-2.518, -1.454, 2.313], [1.258, -7.995, 3.852], [-0.003, -5.816, 3.855], [-1.261, -3.638, 3.854], [-1.26, -7.997, 3.848], [-2.515, -5.816, 3.855], [-3.777, -3.634, 3.848], [-0.002, -1.456, 3.854], [-2.519, -1.454, 3.853], [1.258, -5.088, 4.367], [-3.777, -0.728, 4.362], [-2.519, -7.272, 4.362], [-0.002, -7.272, 4.364], [-1.259, -5.086, 4.364], [-2.517, -2.909, 4.365], [-1.262, -0.726, 4.364], [-0.003, -2.913, 4.366], [1.257, -5.092, 5.909], [-1.261, -5.09, 5.904], [-2.52, -7.274, 5.901], [-0.005, -7.275, 5.904], [-2.521, -2.909, 5.905], [-3.782, -0.732, 5.902], [-1.263, -0.73, 5.905], [-0.003, -2.911, 5.905], [-2.519, -4.361, 6.415], [-0.003, -4.362, 6.415], [-3.78, -2.183, 6.418], [-1.261, -2.183, 6.414], [2.515, -8.724, 6.416], [-1.262, -6.545, 6.414], [1.256, -6.546, 6.412], [-0.005, -8.728, 6.419], [-0.002, -4.371, 7.958], [-3.78, -2.185, 7.96], [-2.52, -4.368, 7.959], [-0.005, -0.004, 7.958], [-1.259, -2.186, 7.958], [-1.262, -6.543, 7.954], [1.253, -6.546, 7.955], [-2.527, -0.003, 7.962], [-3.777, -3.644, 8.473], [-0.002, -5.822, 8.468], [-1.265, -7.994, 8.471], [-0.002, -1.456, 8.469], [-2.52, -5.823, 8.468], [-1.261, -3.642, 8.468], [-2.519, -1.461, 8.467], [1.254, -7.996, 8.469], [-0.002, -5.818, 10.016], [-3.777, -3.639, 10.024], [-2.526, -5.815, 10.017], [-0.004, -1.457, 10.019], [1.252, -8.0, 10.02], [-1.262, -7.992, 10.022], [-2.518, -1.459, 10.016], [-1.263, -3.642, 10.026], [-3.778, -0.727, 10.478], [-2.525, -7.272, 10.484], [-2.52, -2.91, 10.498], [-0.005, -7.267, 10.496], [-1.26, -5.099, 10.506], [-1.263, -0.733, 10.501], [0.004, -2.91, 10.502], [1.255, -5.091, 10.51], [-1.266, -0.732, 11.895], [-2.552, -7.291, 11.906], [1.261, -5.099, 11.903], [-3.775, -0.705, 11.911], [0.006, -2.9, 11.918], [-2.506, -2.915, 11.918], [-1.257, -5.099, 11.915], [-0.001, -7.284, 11.921], [-1.426, -6.884, 13.964], [-3.632, -2.077, 13.938], [-0.853, -0.394, 14.939], [-0.177, -4.14, 14.957], [-2.652, -4.594, 15.171], [0.75, -6.618, 15.822], [-3.362, -0.176, 16.077], [-1.445, -2.45, 16.839], [-1.544, -5.992, 17.415], [0.87, -4.33, 17.461], [1.788, -8.386, 17.577], [-4.004, -1.687, 18.384], [1.024, -6.424, 19.571], [-2.52, -3.727, 19.48], [-1.546, -8.08, 19.74], [-0.012, -3.585, 20.03], [-1.541, -1.012, 19.958], [-1.476, -5.67, 21.009], [-4.06, -1.608, 22.048], [-0.009, -7.755, 21.979], [-1.551, -3.257, 22.268], [-2.518, -7.616, 22.533], [1.02, -4.915, 22.439], [-1.494, -0.928, 23.621]]}, "structure_relaxed_in_r2scan": {"lattice_angstrom": [[-5.035, 0.0, 0.0], [2.518, -8.722, 0.0], [-1.329, 3.839, 40.848]], "species": ["Pt", "Pt", "Y", "Y", "Pt", "Pt", "Pt", "Pt", "Pt", "Y", "Y", "F", "F", "F", "F", "F", "F", "F", "F", "C", "C", "C", "C", "C", "C", "C", "C", "C", "C", "C", "C", "C", "C", "C", "C", "C", "C", "C", "C", "C", "C", "C", "C", "C", "C", "C", "C", "C", "C", "C", "C", "C", "C", "C", "C", "C", "C", "C", "C", "C", "C", "C", "C", "C", "C", "C", "C", "C", "C", "C", "C", "C", "C", "C", "C", "C", "C", "C", "C", "C", "C", "C", "C", "C", "C", "C", "C", "C", "C", "C", "C", "C", "C", "C", "C", "C", "C", "C", "C", "C", "C", "C", "C", "C", "C", "C", "C", "C", "C", "C", "C", "C", "C", "C", "C", "C", "C", "C", "C", "C", "C", "C", "C", "C", "C", "C", "C", "C", "C", "C", "C", "C", "C", "C", "C", "C", "C", "C", "C", "C", "C", "C", "C", "C", "C", "C", "C", "C", "C", "C", "C", "C", "C", "C", "C", "C", "C", "C", "C", "C", "C", "C", "C", "C", "C", "C", "C", "C", "C", "C", "C", "C", "C", "C", "C", "C", "C", "C", "C", "F", "F", "F", "F", "F", "F", "F", "F", "Y", "Y", "Pt", "Pt", "Pt", "Pt", "Pt", "Y", "Y", "Pt", "Pt", "Pt", "Y", "Pt", "Pt", "Pt", "Y", "Pt", "Y", "Pt", "Pt", "Pt", "Y", "Pt"], "cartesian_positions_angstrom": [[-1.89, -6.852, -16.035], [-0.309, -2.213, -15.821], [-2.77, -0.58, -15.856], [-2.533, -4.069, -15.213], [0.62, -6.321, -14.734], [2.089, -8.636, -14.301], [-3.818, -1.954, -13.537], [-1.342, -2.306, -13.27], [-2.058, -6.257, -13.234], [-0.158, -8.207, -12.568], [0.142, -4.565, -12.608], [-0.004, -5.821, -9.85], [-3.781, -3.636, -9.845], [-0.007, -1.461, -9.838], [-1.261, -3.635, -9.842], [1.255, -7.995, -9.85], [-1.264, -7.994, -9.851], [-2.52, -5.823, -9.837], [-2.519, -1.459, -9.842], [-0.004, -1.456, -8.472], [-3.782, -3.637, -8.471], [-2.52, -5.819, -8.47], [-1.261, -3.636, -8.472], [1.255, -8.0, -8.471], [-0.003, -5.815, -8.468], [-2.521, -1.455, -8.472], [-1.261, -8.001, -8.47], [-0.003, -2.91, -7.973], [-1.263, -0.73, -7.973], [-0.003, -7.269, -7.977], [-3.78, -0.73, -7.972], [-2.521, -2.91, -7.974], [1.257, -5.091, -7.971], [-2.521, -7.273, -7.975], [-1.262, -5.09, -7.971], [-0.003, -2.91, -6.424], [-1.262, -0.728, -6.424], [-3.779, -0.73, -6.423], [-2.522, -2.911, -6.424], [-0.002, -7.27, -6.423], [1.256, -5.09, -6.421], [-2.521, -7.273, -6.424], [-1.262, -5.091, -6.422], [-1.262, -2.182, -5.911], [-3.779, -2.183, -5.91], [1.256, -6.545, -5.911], [-0.002, -0.003, -5.909], [-0.003, -8.724, -5.91], [-2.52, -4.364, -5.91], [-1.262, -6.545, -5.911], [-0.004, -4.364, -5.909], [-1.261, -6.543, -4.368], [-0.003, -4.363, -4.367], [-0.002, -0.002, -4.367], [1.258, -6.543, -4.368], [-3.779, -2.183, -4.367], [-0.001, -8.724, -4.368], [-1.261, -2.182, -4.368], [-2.52, -4.362, -4.368], [-0.001, -1.455, -3.854], [1.258, -7.996, -3.854], [-0.002, -5.816, -3.856], [-2.52, -1.456, -3.855], [-1.26, -7.996, -3.855], [-2.518, -5.816, -3.855], [-3.779, -3.636, -3.855], [-1.26, -3.635, -3.854], [0.0, -1.454, -2.313], [1.259, -7.995, -2.313], [0.0, -5.814, -2.313], [-2.518, -1.454, -2.313], [-1.259, -7.995, -2.313], [-2.518, -5.814, -2.313], [-3.777, -3.634, -2.313], [-1.259, -3.634, -2.313], [-3.777, -0.727, -1.799], [-2.518, -7.268, -1.799], [1.259, -5.088, -1.799], [-1.259, -0.727, -1.799], [0.0, -7.268, -1.799], [-1.259, -5.088, -1.799], [-2.518, -2.907, -1.799], [0.0, -2.907, -1.799], [-3.777, -0.727, -0.257], [-2.518, -7.268, -0.257], [1.259, -5.088, -0.257], [-1.259, -0.727, -0.257], [0.0, -7.268, -0.257], [-1.259, -5.088, -0.257], [-2.518, -2.907, -0.257], [0.0, -2.907, -0.257], [-2.518, 0.0, 0.257], [-1.259, -6.541, 0.257], [-2.518, -4.361, 0.257], [0.0, 0.0, 0.257], [1.259, -6.541, 0.257], [0.0, -4.361, 0.257], [-1.259, -2.18, 0.257], [-3.777, -2.18, 0.257], [-2.518, 0.0, 1.799], [-1.259, -6.541, 1.799], [-2.518, -4.361, 1.799], [0.0, 0.0, 1.799], [1.259, -6.541, 1.799], [0.0, -4.361, 1.799], [-1.259, -2.18, 1.799], [-3.777, -2.18, 1.799], [1.259, -7.995, 2.313], [0.0, -5.814, 2.313], [-1.259, -3.634, 2.313], [-1.259, -7.995, 2.313], [-2.518, -5.814, 2.313], [-3.777, -3.634, 2.313], [0.0, -1.454, 2.313], [-2.518, -1.454, 2.313], [1.261, -7.993, 3.856], [0.001, -5.813, 3.855], [-1.257, -3.633, 3.856], [-1.257, -7.993, 3.854], [-2.515, -5.813, 3.855], [-3.775, -3.632, 3.854], [0.002, -1.452, 3.855], [-2.516, -1.453, 3.854], [1.261, -5.086, 4.368], [-3.774, -0.724, 4.368], [-2.515, -7.266, 4.368], [0.002, -7.266, 4.368], [-1.256, -5.086, 4.368], [-2.515, -2.905, 4.369], [-1.257, -0.726, 4.367], [0.002, -2.905, 4.369], [1.263, -5.084, 5.91], [-1.255, -5.085, 5.911], [-2.514, -7.265, 5.91], [0.004, -7.265, 5.91], [-2.514, -2.904, 5.91], [-3.773, -0.724, 5.91], [-1.255, -0.724, 5.91], [0.004, -2.905, 5.91], [-2.514, -4.357, 6.424], [0.005, -4.357, 6.424], [-3.772, -2.178, 6.423], [-1.254, -2.177, 6.423], [2.522, -8.718, 6.422], [-1.254, -6.538, 6.424], [1.263, -6.537, 6.423], [0.005, -8.718, 6.423], [0.005, -4.358, 7.967], [-3.771, -2.177, 7.964], [-2.511, -4.357, 7.967], [0.006, 0.005, 7.965], [-1.253, -2.176, 7.967], [-1.253, -6.538, 7.966], [1.264, -6.537, 7.966], [-2.512, 0.004, 7.966], [-3.771, -3.63, 8.48], [0.006, -5.811, 8.48], [-1.253, -7.99, 8.478], [0.007, -1.449, 8.478], [-2.511, -5.811, 8.48], [-1.253, -3.629, 8.479], [-2.513, -1.45, 8.478], [1.265, -7.989, 8.478], [0.007, -5.81, 10.029], [-3.77, -3.63, 10.03], [-2.51, -5.81, 10.031], [0.006, -1.449, 10.027], [1.266, -7.99, 10.031], [-1.252, -7.991, 10.032], [-2.511, -1.449, 10.028], [-1.252, -3.629, 10.03], [-3.77, -0.724, 10.522], [-2.509, -7.261, 10.526], [-2.512, -2.903, 10.529], [0.007, -7.261, 10.527], [-1.251, -5.084, 10.528], [-1.252, -0.722, 10.525], [0.008, -2.903, 10.528], [1.266, -5.083, 10.529], [-1.253, -0.724, 11.891], [-2.51, -7.258, 11.911], [1.267, -5.084, 11.895], [-3.766, -0.722, 11.908], [0.007, -2.901, 11.899], [-2.507, -2.903, 11.903], [-1.251, -5.082, 11.9], [0.01, -7.258, 11.906], [-1.533, -7.04, 14.566], [-3.679, -1.929, 14.582], [-0.943, -0.315, 15.175], [-0.158, -4.196, 15.242], [-2.634, -4.553, 15.5], [0.779, -6.608, 16.244], [-3.246, -0.162, 16.735], [-1.339, -2.444, 17.174], [-1.565, -5.912, 17.834], [0.883, -4.323, 17.783], [1.83, -8.383, 17.979], [-4.016, -1.748, 18.792], [1.014, -6.45, 19.949], [-2.455, -3.79, 19.777], [-1.597, -8.155, 20.199], [0.057, -3.636, 20.464], [-1.611, -1.076, 20.312], [-1.502, -5.712, 21.387], [-4.134, -1.616, 22.502], [0.06, -7.785, 22.34], [-1.611, -3.278, 22.604], [-2.448, -7.606, 23.044], [0.99, -4.969, 22.862], [-1.487, -0.953, 24.013]]}}], "notes_on_the_results": {"notes": ["at electron barriers under 0.36 eV the Fermi level is inside r²SCAN's own conduction band, whose electrons may hold the barrier up", "the search could add or remove atoms at the chemical potentials given, as if from a reservoir, and the interface energy includes what that gained; had the two crystals been their only source, with pure elements left over, the same cells would give −4.22 J/m², or less if those elements reacted in turn"]}, "run_times": ["structure search with the learned potential PET-MAD, 4 runs (97 to 211 atoms): 851 to 1,625 s each on 16 vCPUs (AMD EPYC).", "r²SCAN relaxation in our DFT code, 2 runs (211 atoms): 840 to 1,533 s each on 16 vCPUs (Intel Xeon).", "r²SCAN single point in our DFT code, 2 runs (211 atoms): 2,156 to 2,400 s each on 16 vCPUs (Intel Xeon)."]}